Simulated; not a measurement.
{"formula": "LiBaNb2O6F", "space_group": "I-4m2", "property": "effective masses", "method": {"name": "r²SCAN without spin–orbit coupling or phonons, as the bare bands' conductivity masses, averaged over each edge's carriers at 300 K", "program": "The DFT code and BoltzTraP2 26.3.1", "known_error": "In our tests against HSE06 with spin–orbit coupling, r²SCAN's mean masses were 8% off for the electrons of 12 semiconductors and 13% off for the holes of nine, which were mostly too light."}, "notes": ["A carrier's mass is the harmonic mean over directions.", "The distance to the next band is the least at one k-point, among the states within 0.1 eV of the edge.", "Values are capped at 50 mₑ. A heavier mass is only rough, and the interpolation's noise can make it far too light.", "Coordinates of k are in the reciprocal axes of the conventional cell.", "The remaining notes are on the crystal's structure and ground state.", "The gap in r²SCAN is typically 20 to 30% too narrow, by our tests."], "caution": "Some of these results are doubtful; see the notes after them.", "structure": {"cell": {"a": 3.854, "c": 20.841}, "sites": [["Li", "2a", 0, 0, 0], ["Ba", "2c", 0, 0.5, 0.25], ["Nb", "4f", 0, 0.5, 0.6261], ["O", "4e", 0, 0, 0.149], ["O", "4e", 0, 0, 0.3489], ["O", "4f", 0, 0.5, 0.5415], ["F", "2d", 0, 0.5, 0.75]], "relaxed_in": "r²SCAN", "starting_structure": "a calculated one from the Alexandria database"}, "values": {"electron_mass_mₑ": 0.58, "electron_masses_by_direction_mₑ": {"in the ab plane": 0.38, "along c": "over 50"}, "electron_density_of_states_mass_mₑ": 1.8, "effective_density_of_conduction_states_at_300_K_per_cm3": 6e+19, "conduction_bottom_at": "Γ", "distance_to_the_next_conduction_band_eV": 0.01, "hole_mass_mₑ": 1.6, "hole_masses_by_direction_mₑ": {"in the ab plane": 1.1, "along c": "over 50"}, "hole_density_of_states_mass_mₑ": 3.7, "effective_density_of_valence_states_at_300_K_per_cm3": 1.8e+20, "valence_top_at": "zone-boundary point k = (0.5, 0.5, 0.5)", "distance_to_the_next_valence_band_eV": 0.0}, "ground_state": {"method": "r²SCAN", "program": "dft", "energy_above_hull_meV_per_atom": 46, "magnetic_order": "none"}, "notes_on_the_results": {"notes": ["Electrons, whose edge lies at Γ: 0.38 mₑ in the ab plane and 4900 along c, with a harmonic mean of 0.58. Their density-of-states mass, with all bands and valleys, is 1.80 mₑ. At the edge's own wavevector, the next band lies 0.01 eV higher. Among the states within 0.1 eV of the edge, that vertical distance is no smaller.", "Holes, whose edge lies at the zone-boundary point k = (0.5, 0.5, 0.5): 1.05 mₑ in the ab plane and over 32000 along c, with a harmonic mean of 1.57. Their density-of-states mass, with all bands and valleys, is 3.67 mₑ. At the edge's own wavevector, the next band lies 0.01 eV lower. Among the states within 0.1 eV of the edge, that vertical distance falls to zero.", "HSE06 puts the valence top at zone-boundary point k = (0.5, 0.5, 0), so the holes' masses may differ from these."]}, "run_times": {"this_property": ["r²SCAN single point with band energies, 4 runs (11 atoms, 72 k-points): from 11 s (bands at 2 k-points) to 24 s (bands at 103 k-points) on 4 vCPUs (Intel Xeon), summing to 74 s.", "r²SCAN single point with band energies, 3 runs (11 atoms, 72 k-points): from 12 s to 23 s (both of those: bands at 320 k-points) on 16 vCPUs (Intel Xeon), summing to 52 s.", "BoltzTraP2, band interpolation and Boltzmann transport (11 atoms, 4 bands, 388 irreducible k-points): 18 s on 4 vCPUs (AMD EPYC).", "Together these used 20 vCPU-minutes."]}}